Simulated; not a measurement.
{"formula": "CoP2", "space_group": "P2_1/c", "property": "formation and cohesive energy", "units": {"formation energy": "eV per atom", "cohesive energy": "eV per atom"}, "notes": ["The measured volume is a single paper's, mostly at room temperature, and other papers' can differ from it by 1 or 2%.", "These energies are for 0 K, without zero-point motion, and without spin–orbit coupling unless their method names it.", "The starting structure is a measured one from the Crystallography Open Database, with 12 atoms in the primitive cell.", "A method without structure_from relaxed the crystal itself. Its time sums all of its runs on this crystal, with any search of magnetic orders. A method with structure_from starts from that ground state, whose runs its time leaves out, and so does one with relaxed_again_from, which then relaxes the crystal by its own method. Runs on elements and free atoms, which many crystals share, are mostly left out too. Machines differ, so like runs' times can differ severalfold. K-points are counted before symmetry."], "calculated": {"the local density approximation": [{"method": "LDA", "program": "our DFT code", "notes": ["Its PAW files were made for PBE, and in tests two programs' LDA formation energies typically differed by 0.01 eV per atom, and by 0.02 in oxides."], "values": {"formation energy": -0.726}, "volume_above_measured_percent": -5.3, "vCPU_hours": 0.11, "longest_run": "Our DFT code, LDA relaxation (12 atoms, 128 k-points, 6 steps): 10 s on 4 vCPUs (AMD EPYC)"}], "GGAs": [{"method": "AM05", "program": "VASP 6.6.1", "values": {"formation energy": -0.671}, "volume_above_measured_percent": -4.2}, {"method": "BLYP", "program": "our DFT code", "values": {"formation energy": -0.401}, "volume_above_measured_percent": 6.7, "vCPU_hours": 0.11, "longest_run": "Our DFT code, BLYP relaxation (12 atoms, 128 k-points, 7 steps): 14 s on 4 vCPUs (AMD EPYC)"}, {"method": "PBE", "program": "VASP 6.6.1", "values": {"formation energy": -0.566}, "volume_above_measured_percent": 0.0}, {"method": "PBE", "program": "our DFT code", "values": {"formation energy": -0.57}, "volume_above_measured_percent": 0.0, "vCPU_hours": 0.11, "longest_run": "Our DFT code, PBE relaxation (12 atoms, 128 k-points, 6 steps): 13 s on 4 vCPUs (AMD EPYC)"}, {"method": "PBEsol", "program": "our DFT code", "values": {"formation energy": -0.676}, "volume_above_measured_percent": -3.4, "vCPU_hours": 0.12, "longest_run": "Our DFT code, PBEsol relaxation (12 atoms, 128 k-points, 7 steps): 12 s on 4 vCPUs (AMD EPYC)"}, {"method": "PBEsol", "program": "VASP 6.6.1", "values": {"formation energy": -0.672}, "volume_above_measured_percent": -3.3}, {"method": "revPBE", "program": "our DFT code", "values": {"formation energy": -0.506}, "volume_above_measured_percent": 1.3, "vCPU_hours": 0.099, "longest_run": "Our DFT code, revPBE relaxation (12 atoms, 128 k-points, 7 steps): 14 s on 4 vCPUs (AMD EPYC)"}, {"method": "RPBE", "program": "our DFT code", "values": {"formation energy": -0.483}, "volume_above_measured_percent": 1.8, "vCPU_hours": 0.13, "longest_run": "Our DFT code, RPBE relaxation (12 atoms, 128 k-points, 7 steps): 15 s on 4 vCPUs (AMD EPYC)"}], "GGAs with dispersion forces": [{"method": "BEEF-vdW", "program": "VASP 6.6.1", "values": {"formation energy": -0.469}, "volume_above_measured_percent": 0.8}, {"method": "optB86b-vdW", "program": "VASP 6.6.1", "values": {"formation energy": -0.595}, "volume_above_measured_percent": -0.8}, {"method": "optB88-vdW", "program": "VASP 6.6.1", "values": {"formation energy": -0.549}, "volume_above_measured_percent": 1.5}, {"method": "PBE+D3", "program": "our DFT code", "values": {"formation energy": -0.664}, "volume_above_measured_percent": -3.4, "vCPU_hours": 0.14, "longest_run": "Our DFT code, PBE+D3 single point with band energies (12 atoms, 144 k-points, bands at 257 k-points): 17 s on 16 vCPUs (Intel Xeon)"}, {"method": "rev-vdW-DF2", "program": "VASP 6.6.1", "values": {"formation energy": -0.598}, "volume_above_measured_percent": -0.6}, {"method": "revPBE+D3", "program": "our DFT code", "values": {"formation energy": -0.703}, "volume_above_measured_percent": -5.4, "vCPU_hours": 0.11, "longest_run": "Our DFT code, revPBE+D3 relaxation (12 atoms, 128 k-points, 7 steps): 12 s on 4 vCPUs (AMD EPYC)"}, {"method": "rVV10", "program": "VASP 6.6.1", "values": {"formation energy": -0.48}, "volume_above_measured_percent": 3.6}, {"method": "vdW-DF-cx", "program": "VASP 6.6.1", "values": {"formation energy": -0.63}, "volume_above_measured_percent": -2.1}, {"method": "vdW-DF2", "program": "VASP 6.6.1", "values": {"formation energy": -0.352}, "volume_above_measured_percent": 10.9}, {"method": "vdW-DF3-opt2", "program": "VASP 6.6.1", "values": {"formation energy": -0.608}, "volume_above_measured_percent": -0.9}], "meta-GGAs": [{"method": "LAK", "program": "VASP 6.6.1", "values": {"formation energy": -0.279}, "volume_above_measured_percent": 2.1}, {"method": "MS2", "program": "VASP 6.6.1", "values": {"formation energy": -0.508}, "volume_above_measured_percent": -1.4, "notes_on_the_results": {"notes": ["Its formation energy is from ferromagnetic fcc Co (space group Fm-3m, not its usual form) and black P (space group Cmce; measured enthalpies usually start from red P or else from white P, which lies higher)."]}}, {"method": "OFR2", "program": "VASP 6.6.1", "notes": ["In our tests this functional took one or more elements, which it isn't run on, to energies that seem too low by over 0.1 eV per atom. A compound could do the same."], "values": {"formation energy": -0.596}, "volume_above_measured_percent": -1.5, "notes_on_the_results": {"notes": ["Its formation energy is from ferromagnetic hcp Co (space group P6_3/mmc) and black P (space group Cmce; measured enthalpies usually start from red P or else from white P, which lies higher)."]}}, {"method": "revTPSS", "program": "VASP 6.6.1", "notes": ["In our tests this functional took one or more elements, which it isn't run on, to energies that seem too low by over 0.1 eV per atom. A compound could do the same."], "values": {"formation energy": -0.572}, "volume_above_measured_percent": -3.2, "notes_on_the_results": {"notes": ["Its formation energy is from ferromagnetic hcp Co (space group P6_3/mmc) and black P (space group Cmce; measured enthalpies usually start from red P or else from white P, which lies higher)."]}}, {"method": "r²SCAN", "program": "our DFT code", "values": {"formation energy": -0.519, "cohesive energy": 4.35}, "volume_above_measured_percent": -1.2, "vCPU_hours": 0.12, "longest_run": "Our DFT code, r²SCAN single point (12 atoms, 256 k-points): 11 s on 4 vCPUs (AMD EPYC)", "notes_on_the_results": {"notes": ["Its formation energy is from ferromagnetic fcc Co (space group Fm-3m, lower in r²SCAN than its usual form) and black P (space group Cmce; measured enthalpies usually start from red P or else from white P, which lies higher)."]}}, {"method": "r²SCAN", "program": "VASP 6.6.1", "values": {"formation energy": -0.512, "cohesive energy": 4.34}, "volume_above_measured_percent": -1.3, "notes_on_the_results": {"notes": ["Its formation energy is from ferromagnetic fcc Co (space group Fm-3m, lower in r²SCAN than its usual form) and black P (space group Cmce; measured enthalpies start from red P or else from white P, which lies higher)."]}}, {"method": "r²SCAN", "program": "ABINIT 10.8.3", "values": {"formation energy": -0.508}, "volume_above_measured_percent": -0.8, "notes_on_the_results": {"notes": ["Its formation energy is from ferromagnetic fcc Co (space group Fm-3m, lower in r²SCAN than its usual form) and black P (space group Cmce; measured enthalpies start from red P or else from white P, which lies higher)."]}}, {"method": "r²SCAN+D3", "program": "our DFT code", "values": {"formation energy": -0.569}, "volume_above_measured_percent": -2.8, "vCPU_hours": 0.17, "longest_run": "Our DFT code, r²SCAN+D3 single point with band energies (12 atoms, 144 k-points, bands at 257 k-points): 18 s on 16 vCPUs (AMD EPYC)"}, {"method": "r²SCAN+D4", "program": "our DFT code", "values": {"formation energy": -0.556}, "volume_above_measured_percent": -2.2, "vCPU_hours": 0.16, "longest_run": "Our DFT code, r²SCAN+D4 single point (12 atoms, 256 k-points): 12 s on 4 vCPUs (AMD EPYC)"}, {"method": "r²SCAN+rVV10", "program": "our DFT code", "values": {"formation energy": -0.543, "cohesive energy": 4.57}, "volume_above_measured_percent": -1.9, "vCPU_hours": 0.24, "longest_run": "Our DFT code, r²SCAN+rVV10 single point with band energies (12 atoms, 150 k-points, bands at 76 k-points): 16 s on 16 vCPUs (Intel Xeon)", "notes_on_the_results": {"notes": ["Its formation energy is from ferromagnetic fcc Co (space group Fm-3m, lower in r²SCAN+rVV10 than its usual form) and black P (space group Cmce; measured enthalpies start from red P or else from white P, which lies higher)."]}}, {"method": "r²SCAN-L", "program": "VASP 6.6.1", "notes": ["In our tests this functional took one or more elements, which it isn't run on, to energies that seem too low by over 0.1 eV per atom. A compound could do the same."], "values": {"formation energy": -0.511}, "volume_above_measured_percent": 0.6, "notes_on_the_results": {"notes": ["Its formation energy is from ferromagnetic fcc Co (space group Fm-3m, not its usual form) and black P (space group Cmce; measured enthalpies usually start from red P or else from white P, which lies higher)."]}}], "hybrid functionals": [{"method": "B3LYP", "program": "our DFT code", "values": {"formation energy": -0.34}, "volume_above_measured_percent": 2.3, "vCPU_hours": 2.4, "longest_run": "Our DFT code, B3LYP single point (12 atoms, 48 k-points, spin-polarised): 4.2 min on 16 vCPUs (Intel Xeon)"}, {"method": "HSE06", "program": "our DFT code", "values": {"formation energy": -0.446}, "volume_above_measured_percent": -3.4, "vCPU_hours": 2.3, "longest_run": "Our DFT code, HSE06 single point (12 atoms, 48 k-points, spin-polarised): 4.2 min on 16 vCPUs (Intel Xeon)", "notes_on_the_results": {"notes": ["Its formation energy is from ferromagnetic fcc Co (space group Fm-3m; HSE06 puts this form 146 meV per atom lower than hcp Co) and black P (space group Cmce; measured enthalpies usually start from red P or else from white P, which lies higher)."]}}, {"method": "HSE06+D3", "program": "our DFT code", "values": {"formation energy": -0.566}, "volume_above_measured_percent": -7.0, "vCPU_hours": 1.6, "longest_run": "Our DFT code, HSE06+D3 single point (12 atoms, 48 k-points, spin-polarised): 2.1 min on 16 vCPUs (AMD EPYC)"}, {"method": "HSEsol", "program": "our DFT code", "values": {"formation energy": -0.544}, "volume_above_measured_percent": -5.5, "vCPU_hours": 2.9, "longest_run": "Our DFT code, HSEsol single point with band energies (12 atoms, 5×5×5 k-mesh, bands at 7 k-points): 3.2 min on 16 vCPUs (AMD EPYC)"}, {"method": "PBE0", "program": "our DFT code", "values": {"formation energy": -0.451}, "volume_above_measured_percent": -3.5, "vCPU_hours": 2.0, "longest_run": "Our DFT code, PBE0 single point (12 atoms, 48 k-points, spin-polarised): 2.1 min on 16 vCPUs (AMD EPYC)"}, {"method": "r²SCAN0", "program": "our DFT code", "values": {"formation energy": -0.351}, "volume_above_measured_percent": -3.8, "vCPU_hours": 1.7, "longest_run": "Our DFT code, r²SCAN0 single point (12 atoms, 48 k-points, spin-polarised): 2.2 min on 16 vCPUs (Intel Xeon)", "notes_on_the_results": {"notes": ["Its formation energy is from hcp Co (space group P6_3/mmc, antiferromagnetic in the lowest state that our search found in r²SCAN0, unlike the real metal) and black P (space group Cmce; measured enthalpies start from red P or else from white P, which lies higher)."]}}, {"method": "r²SCANh", "program": "our DFT code", "values": {"formation energy": -0.462}, "volume_above_measured_percent": -2.5, "vCPU_hours": 1.5, "longest_run": "Our DFT code, r²SCANh single point (12 atoms, 48 k-points, spin-polarised): 2.4 min on 16 vCPUs (AMD EPYC)"}]}, "without_a_value": [{"methods": ["PBE+U in our DFT code"], "why": "It ran, and gave no value of this that we count."}, {"methods": ["SCAN in VASP"], "why": "Our set-up doesn't run it."}]}